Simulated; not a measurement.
{"formula": "Zr3AgO", "space_group": "Cmcm", "property": "optical response and colour of a metal", "method": {"name": "r²SCAN", "program": "dft", "known_error": "In our tests on 21 metals, its reflectance near 633 nm missed the measured one by 4 percentage points in the median, but by 19 to 28 in copper, TiN and AuAl₂, and in an earlier test by 38 in VN."}, "notes": ["The spectrum is that of independent particles, without local fields or spin–orbit coupling. The free electrons' damping isn't calculated, but taken as 0.1 eV. The transitions between bands are smeared by 0.1 eV, and their lifetimes, which would smooth peaks and dips, are left out.", "A reflectance is a flat surface's at normal incidence, and the colour is that of its mirror reflection in daylight. They and ε are means over polarisations. The film is free-standing and has that mean ε, and the sunlight is AM1.5G. The sphere is far smaller than the wavelength, and a value for a range is a mean over photon energy.", "r²SCAN puts the filled d bands of Ag too high, so any transitions from them begin too low, in a true metal by some tenths of an eV.", "The lowest plasmon is taken as the first energy at which ε₁ rises through zero with an ε₂ under 2, or under 5 if that zero is sharp. The strongest peak of energy loss can lie far higher. Over 8 eV ε₁ often grazes zero, so the plasmon can be many eV wide, and another zero could have counted. Its energy hasn't been tested against measurement."], "values": {"unscreened_plasma_energy_of_free_electrons_eV": 2.7, "least_unscreened_plasma_energy_over_polarisations_eV": 1.84, "polarisation_of_plasmon_and_onset": "along a", "lowest_plasmon_eV": 14.18, "interband_onset_eV": null, "reflectance_percent": {"450 nm": 53, "550 nm": 58, "633 nm": 58, "650 nm": 58}, "permittivity_at_633_nm": {"ε1": 0.6, "ε2": 26}, "interband_ε2": {"0.5 eV": 46, "0.75 eV": 26, "1 eV": 25, "1.25 eV": 29, "1.5 eV": 30, "2 eV": 26, "3 eV": 11, "5 eV": 6.7}, "colour_CIELAB": {"L*": 81, "a*": -1, "b*": 4, "C*": 4}, "sunlight_absorbed_by_an_opaque_piece_percent": 44, "daylight_through_a_10_nm_film_percent": 20, "width_of_hyperbolic_range_eV": 0.0, "absorption_of_a_small_sphere_in_water_um2_per_um3": {"400 to 700 nm": 16, "700 to 1350 nm": 4.1}, "mean_interband_ε2_from_800_to_2500_nm": 29}, "structure": {"cell": {"a": 3.38, "b": 11.487, "c": 9.071}, "sites": [["Zr", "4c", 0, 0.0446, 0.25], ["Zr", "8f", 0, 0.3742, 0.0447], ["Ag", "4c", 0, 0.7503, 0.25], ["O", "4a", 0, 0, 0]], "relaxed_in": "r²SCAN", "starting_structure": "a calculated one from the Alexandria database"}, "ground_state": {"method": "r²SCAN", "program": "dft", "energy_above_hull_meV_per_atom": 48, "magnetic_order": "none"}, "notes_on_the_results": {"notes": ["The free electrons' plasma energy is 2.70 eV (3.8 along a, 1.8 along b and 1.9 along c). The plasmon is given for light polarised along a, where the crystal conducts best. That polarisation's ε₁ first rises through zero at 0.86 eV, but with an ε₂ of 26 that is too damped to count as a plasmon. The lowest zero that is sharp, or has little loss, is the plasmon at 14.18 eV.", "Up to 8 eV, the mean ε₂ of the transitions between bands has a local peak of 30 at 1.5 eV. For light polarised along a, the ε₂ of the transitions between bands is already over 1 at 0.3 eV, the lowest energy that is looked at, so no onset is given. A clear window, in which it stays under 1 just above the plasmon, is looked for only where the plasmon lies under 5 eV.", "At 633 nm, by axis, ε is −2.3 + 23i along a, −1.3 + 27i along b and 5.3 + 28i along c. Depending on the polarisation, it reflects 58% along a, 59% along b and 56% along c, a contrast of 3 points.", "The absorption of a small sphere of it in water has no strong, clear peak between 0.5 and 5 eV, but rises to 69 μm² per μm³ by 5 eV. The sphere's plasmon needs ε₁ near −3.5 and a small ε₂.", "From 6.80 eV to 8 eV, the highest that is looked at, ε₁ is negative for one polarisation and positive for another, and that is the widest of several such stretches. But to count as hyperbolic it has to be larger in size than ε₂ in both, and no such range is 0.05 eV wide. Within that stretch it comes nearest at 7.39 eV, where ε is 0.92 + 4.0i along a, −0.80 + 3.3i along b and −0.11 + 3.8i along c."]}, "run_times": {"this_property": ["r²SCAN single point with independent-particle optics (10 atoms, 432 k-points, 216-point k-mesh for the optics, 147 bands, k·p interpolation between the k-points): 2.1 min on 4 vCPUs (AMD EPYC)."]}}